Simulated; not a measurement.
{"formula": "ZnSiP2", "space_group": "I-42d", "property": "point defect", "of": {"defect": "Al on Zn's site"}, "method": {"name": "HSE06 supercell at one k-point, with the atoms held where r²SCAN left them after a search in PBEsol, and corrected for its size", "program": "VASP 6.6.1, with our DFT code for the band gap and the permittivities, and pydefect 0.10.1 for the correction", "known_error": "Twenty donors' levels were 0.13 eV from measured ones on average, but the eight deeper than 0.1 eV were 0.3 off and the worst 1.2."}, "notes": ["Charges from +1 to −1 were calculated, in a supercell of 48 atoms whose images lie 10.0 Å apart. There, at one mean-value k-point, away from Γ, VASP relaxed eight defect structures with PBEsol, and then, with r²SCAN, the best at each charge that the defect held. A relaxation stops, often at its first step in the second functional, once it is predicted to gain under 4 meV more in the first or 8 meV in the second, and that gain is counted. One that runs out of steps may have up to 50 meV left. The size correction (after Kumagai and Oba) uses a static permittivity of 11.2 to 11.3 by axis.", "Only the nearest neighbours are listed, so longer bonds may be left out.", "A shallow level's depth isn't the hybrid's own, since the model takes its mass and permittivity from the study in r²SCAN.", "The remaining notes are on the crystal's structure and ground state.", "The gap in r²SCAN is typically 20 to 30% too narrow, by our tests."], "caution": "Some of these results are doubtful; see the notes after them.", "values": {"host_band_gap_eV": 1.99, "stable_charges": [1, 0], "transition_levels": [{"charges": "+1/0", "above_valence_band_eV": 1.95, "below_conduction_band_eV": 0.04, "kind": "shallow donor"}]}, "measured": ["Measured on ZnSiP2 (I-42d): defect level below the conduction band 0.041 eV (for Al, donor, conductivity and Hall effect)."], "structure": {"cell": {"a": 5.378, "c": 10.466}, "sites": [["Zn", "4a", 0, 0, 0], ["Si", "4b", 0, 0, 0.5], ["P", "8d", 0.2668, 0.25, 0.125]], "relaxed_in": "r²SCAN", "starting_structure": "a calculated one from the Open Quantum Materials Database"}, "ground_state": {"method": "r²SCAN", "program": "our DFT code", "energy_above_hull_meV_per_atom": 0, "magnetic_order": "none"}, "notes_on_the_results": {"notes": ["VASP then ran HSE06 on two of the defect's structures and on the perfect cell, with the atoms held. Those are the states that were stable in r²SCAN or might become so, and the hybrid hasn't tested any other charge. The valence-band top is the perfect cell's highest level, moved by r²SCAN's step from its k-point to the true top, and the gap of 2.0 eV is HSE06's by our DFT code.", "As the Fermi level rises through the gap, the defect's charge goes from +1 to 0. (+1/0) is shallow: no deeper state of its electron was found, and a hydrogen-like model with a calculated band mass of 0.36 free-electron masses binds it by roughly 0.039 eV. No negative state was found to be stable in the gap.", "Counting from the valence-band top, the study from r²SCAN's energies, in the same gap, has (+1/0) shallow, about 0.039 eV from the conduction-band bottom by a hydrogen-like model.", "At a charge of +1, it has 4 P at 2.37 Å, where Zn had 4 P at 2.36 Å.", "In HSE06 some of the charge is in a band at a charge of 0, so that state is left out.", "At a charge of −1 the extra electrons spread widely from each of the search's usual starting structures that settled in PBEsol, whose conduction band lies too low. So four distorted starting structures were relaxed again at a k-point where that band lies 0.20 eV higher. None gave a settled structure with those electrons localised in the gap. A DX centre isn't ruled out.", "These further numbers aren't settled. A state at a charge of 0 isn't counted, since some of the charge is in a band. If it is counted, then by HSE06's own states, at +1 and 0, (+1/0) lies 0.09 eV inside the conduction band. The energy of so spread an electron depends on the cell. At its one k-point, the perfect crystal's lowest empty level lies 0.57 eV above the conduction-band bottom, and the electron gains up to 0.14 eV by exchange with itself."]}, "run_times": {"this_property": ["Our DFT code, r²SCAN single point (8 atoms, 75 k-points): 4 s on 4 vCPUs (AMD EPYC).", "Our DFT code, HSE06 single point with band energies (8 atoms, 75 k-points, bands at 2 k-points): 25 s on 16 vCPUs (AMD EPYC).", "Our DFT code, r²SCAN single point with band energies (8 atoms, 147 k-points, bands at 4 k-points): 4 s on 4 vCPUs (AMD EPYC).", "Our DFT code, r²SCAN DFPT Γ-point phonons, permittivity and Born charges with their ground state (8 atoms, 5×5×5 k-mesh, further k-points of its own for the field's response): 18 s on 16 vCPUs (AMD EPYC).", "pydefect, finite-size charge corrections, 8 runs: 2 to 3 s each on 4 vCPUs (AMD EPYC), summing to 18 s.", "Its runs, timed or not, include those on the perfect crystal, and the semilocal search for the defect's structures."]}}